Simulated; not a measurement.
{"formula": "Ba8In8O19", "space_group": "Cm", "property": "point defect", "of": {"defect": "F on O's site", "site": ["O", "4b", 0.2832, 0.39, 0.2181]}, "method": {"name": "HSE06 supercell at one k-point, with the atoms held where r²SCAN left them after a search in PBEsol, and corrected for its size", "program": "VASP 6.6.1, with our DFT code for the band gap and the permittivities, and pydefect 0.10.1 for the correction"}, "notes": ["Only the nearest neighbours are listed, so longer bonds may be left out.", "The remaining notes are on the crystal's structure and ground state.", "The gap of an oxide of Zn, Cd, In or tetravalent Sn in r²SCAN is often half the real one."], "caution": "Some of these results are doubtful; see the notes after them.", "structure": {"cell": {"a": 8.632, "b": 16.593, "c": 8.498, "beta": 91.66}, "sites": [["Ba", "4b", 0, 0.1372, 0], ["Ba", "4b", -0.0008, 0.36, 0.5024], ["Ba", "4b", 0.0183, 0.3614, 0.9884], ["Ba", "4b", 0.0235, 0.1454, 0.4871], ["In", "2a", 0.2398, 0, 0.7801], ["In", "2a", 0.3007, 0, 0.2261], ["In", "2a", 0.7503, 0, 0.3308], ["In", "2a", 0.8013, 0, 0.6852], ["In", "4b", 0.2585, 0.2526, 0.2419], ["In", "4b", 0.2576, 0.2527, 0.7441], ["O", "2a", 0.0053, 0, 0.8278], ["O", "2a", 0.365, 0, 0.9926], ["O", "2a", 0.5077, 0, 0.3554], ["O", "4b", 0.0074, 0.2412, 0.7469], ["O", "4b", 0.008, 0.2595, 0.2471], ["O", "4b", 0.2162, 0.1133, 0.2605], ["O", "4b", 0.2198, 0.3883, 0.7602], ["O", "4b", 0.2604, 0.2583, 0.4926], ["O", "4b", 0.2619, 0.243, 0.9933], ["O", "4b", 0.275, 0.1144, 0.702], ["O", "4b", 0.2832, 0.39, 0.2181]], "relaxed_in": "r²SCAN", "starting_structure": "a calculated one from the Materials Project"}, "values": {"host_band_gap_eV": 2.51, "stable_charges": null, "transition_levels": [{"charges": "+1/-1", "above_valence_band_eV": null, "below_conduction_band_eV": null}]}, "ground_state": {"method": "r²SCAN", "program": "our DFT code", "energy_above_hull_meV_per_atom": 15, "magnetic_order": "none"}, "notes_on_the_results": {"notes": ["Charges from +1 to −1 were calculated, in a supercell of 105 atoms whose images lie 12.3 Å apart. There, at one mean-value k-point, away from Γ, VASP relaxed 13 defect structures with PBEsol, and then, with r²SCAN, the best at each charge that the defect held. A relaxation stops, often at its first step in the second functional, once it is predicted to gain under 4 meV more in the first or 8 meV in the second, and that gain is counted. One that runs out of steps may have up to 50 meV left. The size correction (after Kumagai and Oba) uses a static permittivity of 13.6 to 19.7 by axis. Of three sites it is on the one that is lowest at a charge of +1, by 0.02 and 0.20 eV in PBEsol. Its other charges were started only there, and on another site its levels may differ. Of the eleven sites that O has, only three were calculated.", "VASP then ran HSE06 on two of the defect's structures and on the perfect cell, with the atoms held. Those are the states that were stable in r²SCAN or might become so, and the hybrid hasn't tested any other charge. The valence-band top is the perfect cell's highest level, moved by r²SCAN's step from its k-point to the true top, and the gap of 2.5 eV is HSE06's by our DFT code.", "As the Fermi level rises through the gap, the defect's charge seems to go from +1 to −1. (+1/−1) isn't settled: at a charge of 0, the search for a trapped electron found only one that has at most a quarter of its orbital on any one atom, and whose depth this method can't give. Such a carrier can still be a small polaron that one atom shares with its neighbours. By r²SCAN or r²SCAN+rVV10, with the self-interaction taken out, most that we examined had over two thirds of their orbital on seven atoms. Whatever that state's energy, the charges +1 and −1 cross 2.21 eV above the valence-band top and 0.30 eV below the conduction-band bottom, so the donor level is at least that deep. The charge of −1 may not be stable at all, since the state at a charge of 0 may lie lower.", "Counting from the valence-band top, the study from r²SCAN's energies, in the same gap, has (+1/−1) unsettled at 2.15 eV.", "At a charge of +1, it has 2 In at 2.20 to 2.63 Å, where O had 2 In at 2.08 to 2.30 Å. At a charge of −1, it has 2 In at 2.21 to 2.47 Å, where O had 2 In at 2.08 to 2.30 Å, and lies 0.5 Å off the site.", "HSE06 often makes so wide a gap too narrow, by a few tenths of an eV or, in the widest, by over 2 eV, so levels may lie further from one edge or both than is given, and one just inside the true gap may be missed."], "on_the_method": {"known_error": "Twenty donors' levels were 0.13 eV from measured ones on average, but the eight deeper than 0.1 eV were 0.3 off and the worst 1.2."}}, "run_times": {"this_property": ["Our DFT code, r²SCAN single point (35 atoms, 16 k-points): 36 s on 4 vCPUs (AMD EPYC).", "Our DFT code, HSE06 single point with band energies (35 atoms, 3×3×3 k-mesh, bands at 3 k-points): 5.3 min on 32 vCPUs (AMD EPYC).", "Our DFT code, r²SCAN single point with band energies (35 atoms, 32 k-points, bands at 4 k-points): 23 s on 16 vCPUs (AMD EPYC).", "Our DFT code, r²SCAN DFPT Γ-point phonons, permittivity and Born charges with their ground state (35 atoms, 32 k-points, further k-points of its own for the field's response): 4.5 min on 16 vCPUs (AMD EPYC).", "pydefect, finite-size charge corrections, 20 runs: 2 to 6 s each on 4 vCPUs (AMD EPYC), summing to 54 s.", "Its runs, timed or not, include those on the perfect crystal, and the semilocal search for the defect's structures."]}}